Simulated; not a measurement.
{"formula": "ZrPdCuAl", "space_group": "P6_3mc", "property": "Bader charges", "method": {"name": "r²SCAN, with Bader's analysis of the density", "program": "our DFT code", "known_error": "In our tests on over 100 crystals, our DFT code's and VASP's mean charges of an element differed by 0.01 e in the median, and by about 0.3 e at most, in perchlorates, where our DFT code's match a calculation with all the electrons."}, "notes": ["A Bader charge is not an oxidation state: in a salt it's usually smaller, and in an alloy it also counts how the atoms share the space.", "Our own script averages the atoms' charges, and gives any maximum of the density on a bond between two like atoms of a non-metal or metalloid to those atoms.", "Electrons between the atoms, as in an electride, count as an atom's unless the density has a maximum there."], "values": {"mean_charges_e": {"Zr": 1.68, "Pd": -2.03, "Cu": -1.06, "Al": 1.41}, "mean_basin_volumes_Å3": {"Zr": 14.2, "Pd": 23.8, "Cu": 17.3, "Al": 9.7}}, "structure": {"cell": {"a": 4.273, "c": 8.234}, "sites": [["Zr", "2b", "1/3", "2/3", 0], ["Pd", "2b", "1/3", "2/3", 0.3357], ["Cu", "2b", "1/3", "2/3", 0.667], ["Al", "2a", 0, 0, 0.2509]], "relaxed_in": "r²SCAN", "starting_structure": "a calculated one from the Open Quantum Materials Database"}, "ground_state": {"method": "r²SCAN", "program": "our DFT code", "energy_above_hull_meV_per_atom": 28, "magnetic_order": "none"}, "run_times": {"this_property": ["Our DFT code, r²SCAN single point with Bader charges (8 atoms, 864 k-points): 19 s on 4 vCPUs (AMD EPYC)."]}}